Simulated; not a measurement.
{"series": "Core levels after adsorption of the hydrides of C, N, O and F on bare Ge(100), with buckled dimers (p(2×2))", "what_changes": "the element", "about": "These values are gathered from the members' own records, and the series may have further members that aren't given here. A pair of members is compared in the methods that have both. The methods disagree on it if two put it in opposite orders, each by more than any stated margin, and it's otherwise too close to tell if one is within that margin. Signs are counted likewise. A percentage is null where the mean size is within the margin. Agreement between methods doesn't show that they're right.", "quantities": [{"quantity": "shift of the named atom's line from the free molecule's, in eV", "methods_and_checks": ["Plane-wave PAW DFT in VASP 6.6.1, as the difference of total energies with and without a core hole, corrected on a surface for the hole's periodic images. Each functional takes the same structure, which r²SCAN+rVV10 in our DFT code relaxed, mostly from a learned potential's proposal. Each element's binding energies are tied to one measured line, so the functionals' agreement on their size shows little, and it's their changes between members that test them. The runs have a frozen core, and on our test molecules r²SCAN's 2p shifts of Al, Si, P and S were on average 6 to 7% larger than all-electron PySCF's, by up to 0.6 eV, and some metals' were off by as large a share or more. A small shift whose initial- and final-state parts nearly cancel can be off by a larger one. A member with unlike atoms of an element gives the sort that its note names. Unless the quantity names an element, that atom can be of another element from one member to the next, as the one that binds comes first. Outside metals each face has its own zero, its vacuum level, so a change of binding energy between faces includes that of their potentials, and spectra wouldn't show it as it stands. Members can differ in their site and coverage, and their own records have the known errors."], "members": [{"member": "NH3", "note": "1s of N in NH3, bonded to 3 H, and to Ge of the surface; counted from free NH3's N bonded to 3 H", "r²SCAN": 0.65, "HSE06": 0.64, "PBEsol": 0.48}, {"member": "H2O", "note": "1s of O in H2O, bonded to 2 H, and to Ge of the surface; counted from free H2O's O bonded to 2 H", "r²SCAN": -0.8, "HSE06": -0.84, "PBEsol": -0.99}], "agreement": {"margin": 0.1, "all methods": {"on_each_member's_sign": {"agree": 2, "disagree": 0}, "on_each_pair's_order": {"agree": 1, "disagree": 0}}, "HSE06 against r²SCAN": {"on_each_member's_sign": {"agree": 2, "disagree": 0}, "on_each_pair's_order": {"agree": 1, "disagree": 0}, "mean_difference": -0.025, "mean_absolute_difference_as_percent_of_the_mean_size": 3.4, "mean_absolute_difference_in_changes_between_members_as_percent_of_their_mean_size": 2.1}, "PBEsol against r²SCAN": {"on_each_member's_sign": {"agree": 2, "disagree": 0}, "on_each_pair's_order": {"agree": 1, "disagree": 0}, "mean_difference": -0.18, "mean_absolute_difference_as_percent_of_the_mean_size": 24.8, "mean_absolute_difference_in_changes_between_members_as_percent_of_their_mean_size": 1.4}}}, {"quantity": "shift from the substrate's own line, of a surface atom that the species has changed, in eV", "methods_and_checks": ["Plane-wave PAW DFT in VASP 6.6.1, as the difference of total energies with and without a core hole, corrected on a surface for the hole's periodic images. Each functional takes the same structure, which r²SCAN+rVV10 in our DFT code relaxed, mostly from a learned potential's proposal. Each element's binding energies are tied to one measured line, so the functionals' agreement on their size shows little, and it's their changes between members that test them. The runs have a frozen core, and on our test molecules r²SCAN's 2p shifts of Al, Si, P and S were on average 6 to 7% larger than all-electron PySCF's, by up to 0.6 eV, and some metals' were off by as large a share or more. A small shift whose initial- and final-state parts nearly cancel can be off by a larger one. A member with unlike atoms of an element gives the sort that its note names. Unless the quantity names an element, that atom can be of another element from one member to the next, as the one that binds comes first. Outside metals each face has its own zero, its vacuum level, so a change of binding energy between faces includes that of their potentials, and spectra wouldn't show it as it stands. Members can differ in their site and coverage, and their own records have the known errors."], "members": [{"member": "NH3", "note": "3d5/2 of surface Ge bonded to 3 Ge, and to N of the species", "r²SCAN": 0.45, "HSE06": 0.49, "PBEsol": 0.42}, {"member": "H2O", "note": "3d5/2 of surface Ge bonded to 3 Ge, and to O of the species", "r²SCAN": 0.49, "HSE06": 0.56, "PBEsol": 0.43}], "agreement": {"margin": 0.1, "all methods": {"on_each_member's_sign": {"agree": 2, "disagree": 0}, "on_each_pair's_order": {"agree": 0, "disagree": 0, "too_close_to_tell": 1}}, "HSE06 against r²SCAN": {"on_each_member's_sign": {"agree": 2, "disagree": 0}, "on_each_pair's_order": {"agree": 0, "disagree": 0, "too_close_to_tell": 1}, "mean_difference": 0.055, "mean_absolute_difference_as_percent_of_the_mean_size": 11.7, "mean_absolute_difference_in_changes_between_members_as_percent_of_their_mean_size": null}, "PBEsol against r²SCAN": {"on_each_member's_sign": {"agree": 2, "disagree": 0}, "on_each_pair's_order": {"agree": 0, "disagree": 0, "too_close_to_tell": 1}, "mean_difference": -0.045, "mean_absolute_difference_as_percent_of_the_mean_size": 9.6, "mean_absolute_difference_in_changes_between_members_as_percent_of_their_mean_size": null}}}]}